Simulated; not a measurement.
{"property": "cleavage", "host": "NbC", "host_structure": "rock-salt", "plane": "(1 1 1)", "series": ["The cleavage of rock-salt NbC", "The cleavage of rock-salt crystals on (1 1 1)"], "definition": "The work of separation is the energy to part the crystal at a cut, per unit area, and so is the sum of the two new faces' energies. The rigid one moves the two sides apart with no atom relaxed, and the traction is its slope with the opening. The cut is the one with the lowest relaxed work that was found in the plane's own cell, and the lowest work also counts any wider cell that was searched. Griffith's toughness is the stress intensity at which a sharp mode-I crack on this plane releases the lowest work, by anisotropic elasticity in plane strain. It is given as a range over the directions of the crack's front. It leaves out lattice trapping and plastic flow, so a ductile metal's real toughness is far higher. The z axis is the plane's normal, so a slab's upper face is (1 1 1).", "method": "r²SCAN in VASP 6.6.1 (a patched build), on 12 atoms that are 15.5 Å thick, in a cell of 3.17 × 3.17 Å at 60°, with about 12.5 Å of vacuum once they're apart. The learned potential PET-MAD ranked 1 cut of the plane's own cell, and searched the lowest for other forms, in 58 relaxations from shakes and bursts of heat. It searched 1 doubled cell and the 2×2 one likewise, for reconstructions and stepped cuts, in 934 more. r²SCAN then relaxed the starts that are listed, and every value and structure here is DFT's. No atom was added or removed, and a reconstruction of a longer period would be missed. Proposed forms in which a layer peels off were left out, since in a metastable crystal they begin another phase. So were clean faces on which the search's heat or hard shakes had put an atom on another element's site, or sunk one metal below another, which takes diffusion. The slab's middle, with 4 of its atoms, was held as in the crystal. The rest was relaxed on 81 k-points, and the energy is on 225 k-points, with Methfessel–Paxton smearing of 0.2 eV and, where its faces differ, a dipole correction. A relaxation had that only if the slab has a gap and its two vacuum levels differ by over 1 eV. The closed cell has the same points in the plane, and its cut was opened by lengthening its third vector, with fewer points along that as it opens, which can move the curve's tail by up to 3% of the work. All values are from plane waves to 600 eV and the PAW datasets Nb_sv_GW and C_GW_new. Stresses were corrected for the basis's Pulay stress. Moments, parallel on each face, were tried on any d elements among the atoms that lose bonds, and then also on any C or N that loses about three or more. A magnetic state is given if it's over 4 meV lower, so where moments are just setting in, a traction can be too high by a few per cent of the peak. PBEsol, RPBE and r²SCAN+rVV10 repeated the key energies, and the traction at r²SCAN's peak, as single points on its structures, strained to their own lattices, but for r²SCAN+rVV10, which is on r²SCAN's. The other functionals had the starting moments of r²SCAN's magnetic states, and tried no others. Bader's charges are from critic2. Neighbours are listed out to 2.73 Å, or to 1.22 times the nearest one's distance if that is more, and gaps are those on the k-mesh. There is no spin–orbit coupling, zero-point motion or temperature.", "known_errors": "The main method missed its check against published measurements, most of them taken from abstracts or at second hand: Griffith's toughness was off by 64% (1.3 MPa√m) at the median of 12 measured planes of metallic crystals, and too low in 9, as plastic flow adds to the real one, and the order was right in 60% of the pairs whose measurements differ by over 30%. The plane of lowest toughness was one that is seen to cleave most readily in 36 of 47 crystals. In a sample of planes, a finer k-mesh or a thicker slab moved the work by under 1%, but by 3% where a face reconstructs deeply. Single points in a second code, our DFT code, on the same structures gave most works within 2%, and all within about 4%. With dispersion a slab still attracts its images: twice the vacuum raised such functionals' works by up to 0.013 J/m², which is 3% of a layered crystal's. A harder search of the wider cells was then added wherever a wider form competes, except in metallic elements, but such a plane may have a still lower one. The traction is that of the cut of the lowest rigid work, and on the learned potential another cut's peak is over 10% lower in 4% of planes.", "doubts": ["Some of these results are doubtful; see the notes after them."], "rigid_work_of_separation_J_per_m2": {"r2SCAN": 9.85, "PBEsol": 10.07, "RPBE": 8.72, "r2SCAN+rVV10": 10.48}, "relaxed_work_of_separation_J_per_m2": {"r2SCAN": 8.43, "PBEsol": 8.94, "RPBE": 7.51, "r2SCAN+rVV10": 9.08}, "relaxed_work_of_separation_in_a_wider_cell_J_per_m2": {"r2SCAN": 5.74, "PBEsol": 6.03, "RPBE": 4.81, "r2SCAN+rVV10": 6.43}, "agreement_on_the_lowest_work": "The methods span 1.62 J/m², or 28% of their mean size.", "peak_traction_GPa": {"r2SCAN": 65.5, "PBEsol": 67.2, "RPBE": 59.7, "r2SCAN+rVV10": 67.0}, "agreement_on_the_traction": "The methods span 7.5 GPa, or 12% of their mean size.", "opening_at_the_peak_r2SCAN_ang": 0.68, "Griffith_toughness_r2SCAN_MPa_sqrt_m": [1.75, 1.75], "stiffness_along_the_normal_r2SCAN_GPa": 552, "cut": {"bonds_broken_in_the_cell": "3 Nb–C of 2.24 Å", "outermost_atoms": "1 C on the upper face and 1 Nb on the lower", "gap_between_its_atomic_planes_ang": 1.29, "bonds_broken_per_nm2": 34.5, "rigid_work_per_broken_bond_r2SCAN_eV": 1.78}, "perfect_crystal_r2SCAN": {"space_group": "Fm-3m (225)", "conventional_cell_to_which_the_indices_refer": {"a_ang": 4.482}, "atoms": [{"element": "Nb", "neighbours_ang": "6 C at 2.241", "bader_charge_e": 1.82}, {"element": "C", "neighbours_ang": "6 Nb at 2.241", "bader_charge_e": -1.82}]}, "rigid_opening_r2SCAN": {"columns": ["opening_ang", "energy_J_per_m2", "traction_GPa", "largest_moment_muB"], "rows": ["0 | 0.0 | 0.17 | –", "0.15 | 0.228 | 28.7 | –", "0.3 | 0.818 | 48.3 | –", "0.45 | 1.638 | 59.7 | –", "0.6 | 2.578 | 64.8 | –", "0.68 | 3.098 | 65.5 | –", "0.8 | 3.878 | 64.3 | –", "1.05 | 5.4 | 56.7 | –", "1.4 | 7.107 | 40.4 | –", "1.9 | 8.571 | 19.8 | –", "2.6 | 9.364 | 6.09 | 0.34", "3.6 | 9.69 | 1.39 | 0.36", "apart | 9.847 | – | 0.37"]}, "starts_on_the_coarser_mesh_r2SCAN": [{"start": "the rigid cut", "work_J_per_m2": 8.43, "ended": "as the one given"}, {"start": "a shake of the best", "work_J_per_m2": 8.43}, {"start": "the potential's lowest", "cells": 4, "cut": "another, which is stepped", "work_J_per_m2": 5.93}, {"start": "the potential's lowest", "cells": 4, "work_J_per_m2": 6.2}, {"start": "the potential's lowest", "cells": 4, "cut": "another, which is stepped", "work_J_per_m2": 5.74, "ended": "as the one given"}], "relaxed_slab_r2SCAN": {"work_function_eV": {"upper_face": 7.23, "lower_face": 4.5}, "outermost_atoms_of_the_upper_face": [{"element": "C", "depth_ang": 0.0, "moved_outwards_ang": -0.2, "moved_sideways_ang": 0.0, "neighbours_ang": "3 Nb at 2.066", "bader_charge_e": -1.18}, {"element": "Nb", "depth_ang": 0.96, "moved_outwards_ang": 0.13, "moved_sideways_ang": 0.0, "neighbours_ang": "3 C at 2.066, 3 C at 2.365", "bader_charge_e": 1.88}, {"element": "C", "depth_ang": 2.46, "moved_outwards_ang": -0.07, "moved_sideways_ang": 0.0, "neighbours_ang": "3 Nb at 2.171, 3 Nb at 2.365", "bader_charge_e": -1.72}], "outermost_atoms_of_the_lower_face": [{"element": "Nb", "depth_ang": 0.0, "moved_outwards_ang": -0.11, "moved_sideways_ang": 0.0, "neighbours_ang": "3 C at 2.132", "bader_charge_e": 1.01}, {"element": "C", "depth_ang": 1.09, "moved_outwards_ang": 0.09, "moved_sideways_ang": 0.0, "neighbours_ang": "3 Nb at 2.132, 3 Nb at 2.273", "bader_charge_e": -1.86}, {"element": "Nb", "depth_ang": 2.44, "moved_outwards_ang": 0.03, "moved_sideways_ang": 0.0, "neighbours_ang": "3 C at 2.250, 3 C at 2.273", "bader_charge_e": 1.74}], "structure": {"cell_ang": [[3.169, 0.0, 0.0], [1.585, 2.745, 0.0], [0.0, 0.0, 26.7]], "atoms_ang": ["Nb 1.585 0.915 6.363", "C 0.000 0.000 7.456", "Nb 3.169 1.830 8.804", "C 1.585 0.915 10.114", "Nb 4.754 2.745 11.426", "C 3.169 1.830 12.719", "Nb 6.339 3.660 14.013", "C 4.754 2.745 15.307", "Nb 7.923 4.575 16.655", "C 6.339 3.660 17.823", "Nb 9.508 5.489 19.322", "C 7.923 4.575 20.281"]}}, "slab_in_the_wider_cell_r2SCAN": {"cell": "6.34 × 6.34 Å at 60°", "sort": "a stepped cut, which shares the atoms otherwise between the sides", "work_function_eV": {"upper_face": 4.73, "lower_face": 4.96}, "outermost_atoms_of_the_upper_face": [{"element": "C", "depth_ang": 0.0, "neighbours_ang": "3 Nb at 2.072", "bader_charge_e": -1.42}, {"element": "Nb", "depth_ang": 1.12, "neighbours_ang": "1 C at 2.072, 2 C at 2.160, 1 C at 2.261", "bader_charge_e": 1.36}, {"element": "Nb", "depth_ang": 1.29, "neighbours_ang": "3 C at 2.119", "bader_charge_e": 1.1}, {"element": "C", "depth_ang": 2.32, "neighbours_ang": "3 Nb at 2.250, 3 Nb at 2.261", "bader_charge_e": -1.91}, {"element": "C", "depth_ang": 2.34, "neighbours_ang": "1 Nb at 2.119, 2 Nb at 2.160, 1 Nb at 2.234, 2 Nb at 2.268", "bader_charge_e": -1.79}], "outermost_atoms_of_the_lower_face": [{"element": "C", "depth_ang": 0.0, "neighbours_ang": "1 C at 1.318, 1 C at 1.328, 2 Nb at 2.379", "bader_charge_e": -1.01}, {"element": "C", "depth_ang": 0.32, "neighbours_ang": "1 C at 1.328, 1 Nb at 2.073, 2 Nb at 2.484, 1 C at 2.566", "bader_charge_e": -0.49}, {"element": "C", "depth_ang": 0.32, "neighbours_ang": "1 C at 1.318, 1 Nb at 2.096, 2 Nb at 2.507, 1 C at 2.566", "bader_charge_e": -0.4}, {"element": "Nb", "depth_ang": 1.82, "neighbours_ang": "1 C at 2.160, 2 C at 2.192, 1 C at 2.379, 1 C at 2.484, 1 C at 2.507", "bader_charge_e": 1.39}, {"element": "Nb", "depth_ang": 1.83, "neighbours_ang": "1 C at 2.073, 2 C at 2.127, 1 C at 2.220", "bader_charge_e": 1.51}], "structure": {"cell_ang": [[6.339, 0.0, 0.0], [3.169, 5.489, 0.0], [0.0, 0.0, 28.0]], "atoms_ang": ["Nb 3.150 1.819 7.638", "Nb 4.726 4.626 7.592", "Nb 6.370 1.779 7.592", "Nb 7.980 4.607 7.600", "C -0.298 -0.172 6.090", "C 0.818 0.472 5.767", "C 1.925 1.111 6.092", "C 6.328 3.653 8.735", "Nb 4.768 2.752 10.083", "Nb 6.328 5.467 10.084", "Nb 7.899 2.746 10.084", "Nb 9.490 5.478 10.108", "C 1.572 0.907 8.829", "C 3.150 3.679 8.778", "C 4.761 0.888 8.778", "C 7.921 4.573 11.398", "Nb 6.339 3.659 12.719", "Nb 7.924 6.404 12.719", "Nb 9.508 3.659 12.719", "Nb 11.093 6.404 12.719", "C 3.169 1.830 11.401", "C 4.749 4.571 11.394", "C 6.333 1.827 11.394", "C 9.508 5.489 14.013", "Nb 7.924 4.574 15.307", "Nb 9.508 7.319 15.307", "Nb 11.093 4.574 15.307", "Nb 12.678 7.319 15.307", "C 4.754 2.744 14.013", "C 6.339 5.489 14.013", "C 7.924 2.744 14.013", "C 11.092 6.404 16.615", "Nb 9.488 5.478 17.926", "Nb 11.092 8.257 17.929", "Nb 12.697 5.477 17.929", "Nb 14.260 8.233 17.947", "C 6.337 3.658 16.632", "C 7.922 6.406 16.630", "C 9.509 3.658 16.630", "C 12.685 7.323 19.246", "Nb 11.092 6.404 20.297", "Nb 12.752 9.104 20.467", "Nb 14.261 6.491 20.467", "Nb 15.770 9.104 20.467", "C 7.922 4.573 19.268", "C 9.498 7.324 19.246", "C 11.092 4.563 19.246", "C 14.260 8.233 21.588"]}}, "notes_on_the_results": {"doubts": ["From either of two starts, a single point for PBEsol's value kept under half the moments of the state that it repeats, so it may be another magnetic state's.", "From either of two starts, a single point for RPBE's value kept under half the moments of the state that it repeats, so it may be another magnetic state's.", "r²SCAN gave the host's atoms at the faces moments of up to 0.37 μB, though the crystal isn't a magnet. It tends to overstate metals' magnetism.", "The wider slab's relaxation reaches its held middle, whose bonds changed by up to 0.9% and whose forces reach 0.6 eV/Å. So a thicker slab may give a lower work."]}, "run_times": ["r²SCAN relaxation of the crystal, in VASP (2 atoms): 243 s on 16 vCPUs (AMD EPYC).", "a search of cuts and their faces on the learned potential PET-MAD (12 atoms): 126 s on 16 vCPUs (AMD EPYC).", "r²SCAN relaxation of a slab, in VASP (12 atoms): 597 s on 16 vCPUs (AMD EPYC).", "r²SCAN trial of moments, in VASP, 2 runs (12 atoms): 343 to 468 s each on 16 vCPUs (Intel Xeon).", "r²SCAN relaxation of a slab, from a shake, in VASP (12 atoms): 1,062 s on 16 vCPUs (Intel Xeon).", "r²SCAN single point of the closed cell, in VASP (12 atoms): 172 s on 16 vCPUs (Intel Xeon).", "r²SCAN single point of a slab, in VASP, 3 runs (12 atoms): 679 to 888 s each on 16 vCPUs (AMD EPYC, Intel Xeon).", "r²SCAN single point of a partly opened cut, in VASP, 11 runs (12 atoms): 148 to 4,549 s each on 16 vCPUs (AMD EPYC, Intel Xeon).", "PBEsol relaxation of the crystal, in VASP (2 atoms): 25 s on 16 vCPUs (AMD EPYC).", "PBEsol single point of the closed cell, in VASP (12 atoms): 89 s on 16 vCPUs (AMD EPYC).", "PBEsol single point of a slab, in VASP, 3 runs (12 atoms): 175 to 1,335 s each on 16 vCPUs (AMD EPYC, Intel Xeon).", "PBEsol single point of a partly opened cut, in VASP (12 atoms): 102 s on 16 vCPUs (AMD EPYC).", "RPBE relaxation of the crystal, in VASP (2 atoms): 37 s on 16 vCPUs (AMD EPYC).", "RPBE single point of the closed cell, in VASP (12 atoms): 92 s on 16 vCPUs (AMD EPYC).", "RPBE single point of a slab, in VASP, 3 runs (12 atoms): 145 to 518 s each on 16 vCPUs (AMD EPYC).", "RPBE single point of a partly opened cut, in VASP (12 atoms): 130 s on 16 vCPUs (AMD EPYC).", "r²SCAN+rVV10 single point of the closed cell, in VASP (12 atoms): 288 s on 16 vCPUs (AMD EPYC).", "r²SCAN+rVV10 single point of a slab, in VASP, 2 runs (12 atoms): 489 to 945 s each on 16 vCPUs (AMD EPYC, Intel Xeon).", "r²SCAN+rVV10 single point of a partly opened cut, in VASP (12 atoms): 284 s on 16 vCPUs (AMD EPYC).", "a search of faces in a wider cell on the learned potential PET-MAD, 4 runs (24 to 48 atoms): 210 to 1,719 s each on 16 vCPUs (AMD EPYC, Intel Xeon).", "r²SCAN relaxation of a slab, in VASP, 4 runs (48 atoms): 1,524 to 3,243 s each on 32 vCPUs (AMD EPYC).", "r²SCAN trial of moments, in VASP, 4 runs (48 atoms): 2,301 to 5,305 s each on 32 vCPUs (AMD EPYC).", "r²SCAN single point of a slab, in VASP, 2 runs (48 atoms): 2,680 to 4,027 s each on 32 vCPUs (AMD EPYC).", "PBEsol single point of a slab, in VASP, 2 runs (48 atoms): 937 to 1,870 s each on 32 vCPUs (AMD EPYC).", "RPBE single point of a slab, in VASP, 2 runs (48 atoms): 1,262 to 3,009 s each on 32 vCPUs (AMD EPYC).", "r²SCAN+rVV10 single point of a slab, in VASP, 2 runs (48 atoms): 3,137 to 3,188 s each on 32 vCPUs (AMD EPYC).", "r²SCAN phonons and stiffness of the unstrained crystal, in VASP (32 atoms): 1,512 s on 32 vCPUs (AMD EPYC)."]}